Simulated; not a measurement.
{"formula": "C11H10AuCl4N", "space_group": "P-1", "property": "Bader charges", "method": {"name": "r²SCAN+rVV10, with Bader's analysis of the density", "program": "our DFT code", "known_error": "In our tests on over 100 crystals, our DFT code's and VASP's mean charges of an element differed by 0.01 e in the median, and by about 0.3 e at most, in perchlorates, where our DFT code's match a calculation with all the electrons."}, "notes": ["Sites are numbered by element in the order of the structure's list, and are given only where an element's atoms differ by 0.05 e or more.", "A Bader charge is not an oxidation state: in a salt it's usually smaller, and in an alloy it also counts how the atoms share the space.", "Our own script averages the atoms' charges, and gives any maximum of the density on a bond between two like atoms of a non-metal or metalloid to those atoms.", "The values leave out spin–orbit coupling."], "caution": "The crystal's structure or ground state is in some doubt; see the notes after the results.", "values": {"mean_charges_e": {"N": -1.35, "H": 0.14, "Au": 0.84, "C": 0.08, "Cl": -0.42}, "charges_of_unlike_sites_e": {"H1": 0.04, "H2": 0.09, "H3": 0.17, "H4": 0.12, "H5": 0.1, "H6": 0.5, "H7": 0.06, "H8": 0.05, "H9": 0.07, "H10": 0.16, "C1": 0.48, "C2": 0.03, "C3": -0.02, "C4": -0.04, "C5": -0.04, "C6": 0.49, "C7": 0.05, "C8": -0.04, "C9": -0.04, "C10": -0.04, "C11": 0.0}, "mean_basin_volumes_Å3": {"N": 13.2, "H": 5.7, "Au": 19.8, "C": 10.7, "Cl": 28.9}}, "structure": {"cell": {"a": 7.745, "b": 8.363, "c": 10.688, "alpha": 91.29, "beta": 107.41, "gamma": 98.28}, "sites": [["N", "2i", 0.151, 0.2852, 0.1403], ["H", "2i", 0.0544, 0.3532, 0.5642], ["H", "2i", 0.0677, 0.1235, 0.4186], ["H", "2i", 0.1289, 0.7423, 0.9515], ["H", "2i", 0.1466, 0.4674, 0.8567], ["H", "2i", 0.1375, 0.6972, 0.2852], ["H", "2i", 0.157, 0.1752, 0.0997], ["H", "2i", 0.3382, 0.5155, 0.7066], ["H", "2i", 0.3479, 0.7672, 0.456], ["H", "2i", 0.3698, 0.0669, 0.409], ["H", "2i", 0.4271, 0.3086, 0.2341], ["Au", "2i", 0.3801, 0.0708, 0.8369], ["C", "2i", 0.0115, 0.6631, 0.8871], ["C", "2i", 0.0176, 0.5133, 0.8335], ["C", "2i", 0.1429, 0.5777, 0.247], ["C", "2i", 0.186, 0.326, 0.561], ["C", "2i", 0.193, 0.1969, 0.4792], ["C", "2i", 0.3083, 0.3684, 0.2192], ["C", "2i", 0.3109, 0.5199, 0.2766], ["C", "2i", 0.3465, 0.4189, 0.6404], ["C", "2i", 0.3622, 0.1645, 0.4746], ["C", "2i", 0.4774, 0.7415, 0.4478], ["C", "2i", 0.4823, 0.6143, 0.3623], ["Cl", "2i", 0.0837, 0.0859, 0.8314], ["Cl", "2i", 0.2816, 0.8369, 0.7012], ["Cl", "2i", 0.3225, 0.943, 0.1549], ["Cl", "2i", 0.4804, 0.3077, 0.9687]], "relaxed_in": "r²SCAN+rVV10", "starting_structure": "a measured one from the Crystallography Open Database"}, "ground_state": {"method": "r²SCAN+rVV10", "program": "our DFT code", "energy_above_hull_meV_per_atom": 164, "magnetic_order": "none"}, "notes_on_the_results": {"notes": ["The remaining notes are on the crystal's structure and ground state.", "Its volume ends 6% smaller than in the measured structure from which it began. The calculation leaves out thermal and zero-point expansion.", "In our tests on crystals of molecules, so narrow a gap in r²SCAN+rVV10 was typically 25 to 40% narrower than HSE06's."]}, "run_times": {"this_property": ["Our DFT code, r²SCAN+rVV10 single point with Bader charges (54 atoms, 72 k-points): 43 s on 16 vCPUs (AMD EPYC)."]}}